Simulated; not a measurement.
{"property": "hyperfine couplings of a paramagnetic defect, as ESR and ENDOR would see them", "host": "rock-salt MgO", "formula": "MgO", "defect": "Ga on a site of Mg next to Sc on a site of Mg", "symbol": "Ga_Mg–Sc_Mg", "charge": -1, "spin_S": "1/2", "method": "Every coupling is calculated by DFT, and not measured, in the plane-wave PAW program VASP 6.6.1 (a patched build), with the tensors as in Szász, Hornos, Marsman and Gali (Phys. Rev. B 88, 075202). Each is under its method's name: the screened hybrid HSE06; DD-PBE0, an unscreened hybrid with a share of 1/ε∞ = 0.333 of exact exchange (with ε∞ from r²SCAN in our DFT code); the meta-GGA r²SCAN; or the GGA PBEsol. With less exact exchange a trapped carrier tends to spread further. The cell has 160 sites, on r²SCAN's lattice from our DFT code, with the Γ point alone, a cutoff of 405 eV and the PAW files Ga_d_GW, Mg_pv, O and Sc_sv. The starting structure and the spin came from an earlier search over sites, shapes and spins, in r²SCAN and HSE06 in our DFT code. HSE06 relaxed it at that spin, aiming at forces under 0.05 eV/Å. Each method was then made self-consistent at that one structure and spin, from HSE06's orbitals. The contact term includes VASP's perturbative term for the core's polarisation at O and Sc, which VASP finds with a GGA's potential in every method. It leaves out the frozen core's polarisation at Ga and Mg. The calculation is scalar-relativistic, with no spin–orbit coupling, and so has no g shift and no orbital term. It has no vibrations either. Nuclear spins, moments and abundances are from EasySpin's table, after Stone (IAEA INDC(NDS)-0658 and 0650).", "lab_check": "Couplings of a host's own d metal, or of a guest like it, with spin in its d shell are hardly checked, and may be as poor as those of other transition metals. For transition-metal guests' own nuclei, the method missed its check against 28 measured couplings: HSE06's median error in a coupling's size was 39%, with 8 within 30%. DD-PBE0's was 39%, r²SCAN's 51% and PBEsol's 48%. Even the 16 d³ and d⁵ ions of V to Fe, which have little orbital moment, were all too small in size in HSE06, by 30 to 57%. The 5 d⁷ and d⁸ ions of Co, Ni and Cu, whose orbital term is left out, were all too large, by 15 to 216%. For nuclei other than transition-metal guests' own, the method passed its check against 73 measured couplings of 45 centres: HSE06's median error in a coupling's size was 7%, with 65 within 30%. DD-PBE0's was 7%, r²SCAN's 10% and PBEsol's 19%. HSE06's median error in 16 measured quadrupole couplings' sizes was 8%, and 58 of 71 centres had the point group of their source's model. Signs weren't checked, and many of the measured values were read from abstracts or from others' tables. Another 8 measured centres have no finished calculation.", "known_error": "In tests in HSE06 on a few centres, the largest coupling of the atom with the most spin changed by up to 7% in a cell twice as large (5 centres, in SiC, AlN, Si₃N₄ and HfO₂), by up to 3% with a higher cutoff and finer grids (9 centres), and by under 1% when relaxed further (10). In the first two of those tests, weaker couplings changed by up to 11% and 6%. All of those were at the Γ point. For five more centres in smaller cells of InGaZnO₄, In₂O₃ and ZnO, three of them at a mean-value point, the higher cutoff and finer grids changed none by over 4%. In narrower gaps the spin reaches further, and the errors are larger: for Se⁺ in Si, in PBEsol, 512 sites on a mesh changed the nearest Si's coupling by about 20%, and a weaker one by over a factor of two. Each PAW file was tested on a few small radicals or free ions, against all-electron X2C in PySCF in the same functional, with the coupling's operator by our own code. Each isotope below has VASP's error in a for the worst test with s-like spin, and for the worst with pure p or d spin, whose a comes from polarisation alone, where there was such a test. Those errors are percentages of the all-electron HSE06 value, and a positive one lies on the side away from zero. With p or d spin, much of r²SCAN's and PBEsol's difference from HSE06 in a is this error in the core's treatment, so b and the atoms' spins compare the functionals more fairly. The field gradients weren't tested in that way. Quadrupole couplings of B, Zn, Ga, Ge and In may be somewhat off. Searching 61 defects again, with three times the random moves, found a lower state at 7 of their 183 stable charges (4%).", "definitions": "Couplings are for H = S·A·I, with the state's whole spin S, and include the sign of the isotope's magnetic moment. The isotropic part a is the contact term. The axial part b is half of the dipolar principal value of largest size, so an axial tensor has a + 2b along its axis and a − b across it. At g = 2, 28.0 MHz splits a line by 1 mT. Vzz is the electric field gradient's principal value of largest size, and η is |Vxx − Vyy|/|Vzz|. In the methods other than HSE06, b and Vzz are from the principal values whose axes lie nearest to HSE06's. An atom's spin is the net spin, in electrons, of all the space that is nearer to it than to any other atom, so a vacancy's is shared among its neighbours. The parts by angular momentum are those within its PAW sphere, which misses much of a diffuse orbital and can take in some of a neighbour's. Places are in Å from the defect's middle. They and the axes are in the Cartesian frame of the primitive cell below. A small v is a vacancy.", "notes": ["In PBEsol a level is partly filled, or a filled one lies above an empty one, so there the state isn't a gapped ground state at this spin.", "Spin lies in the d shell of Sc. Except in high-spin d⁵ and octahedral d³, the missing orbital term can change its couplings by up to a factor of three, or even their sign."], "structure_in_HSE06": {"in_words": "One Ga lies on a 6-fold site of Mg, with 6 O at 2.19 to 2.44 Å and 1 Sc at 2.71 Å. One Sc lies on a 6-fold site of Mg, with 6 O at 2.15 to 2.32 Å and 1 Ga at 2.71 Å. Those two atoms are 2.71 Å apart.", "atoms_as_element_x_y_z_spin": ["Ga 0.96 0.96 0.00 0.04", "Sc -0.96 -0.96 0.00 0.67", "O -1.48 1.13 0.00 0.03", "O 1.13 -1.47 0.00 0.03", "O 3.15 0.99 0.00 -0.01", "O 0.99 3.15 0.00 -0.01", "O -1.12 -1.12 -2.19 0.04", "O -1.12 -1.12 2.19 0.04", "O 1.03 1.03 2.31 0.02", "O -1.12 -3.27 -0.01 0.01", "O -3.27 -1.12 0.00 0.01", "O 1.03 1.03 -2.31 0.02", "Mg -1.10 1.01 -2.10 0.02", "Mg -1.11 1.01 2.10 0.02", "Mg 1.01 -1.11 2.10 0.02", "Mg 1.01 -1.11 -2.10 0.02"]}, "spin_on_all_atoms_by_element": {"HSE06": {"Ga": 0.04, "Mg": 0.1, "O": 0.19, "Sc": 0.67}, "DD-PBE0": {"Ga": 0.03, "Mg": 0.1, "O": 0.18, "Sc": 0.69}, "r²SCAN": {"Ga": 0.04, "Mg": 0.11, "O": 0.2, "Sc": 0.65}, "PBEsol": {"Ga": 0.04, "Mg": 0.22, "O": 0.26, "Sc": 0.48}}, "isotopes": {"⁶⁹Ga": {"I": "3/2", "γ/2π_MHz/T": 10.248, "Q_barn": 0.171, "natural_abundance_percent": 60.108, "tests_on_radicals": {"with s-like spin": {"all_electron_a_in_HSE06_MHz": 1783, "VASP's_error_percent": {"HSE06": -1, "r²SCAN": -3, "PBEsol": 0}}, "with pure p spin": {"all_electron_a_in_HSE06_MHz": -310, "VASP's_error_percent": {"HSE06": 22, "r²SCAN": 31, "PBEsol": 5}}, "VASP's_error_in_b_in_HSE06_percent": -2}}, "⁴⁵Sc": {"I": "7/2", "γ/2π_MHz/T": 10.359, "Q_barn": -0.22, "natural_abundance_percent": 100.0, "tests_on_radicals": {"with pure d spin": {"all_electron_a_in_HSE06_MHz": -230, "VASP's_error_percent": {"HSE06": 3, "r²SCAN": -24, "PBEsol": 4}}, "with s-like spin": {"all_electron_a_in_HSE06_MHz": 1569, "VASP's_error_percent": {"HSE06": -4, "r²SCAN": 1, "PBEsol": -4}}, "VASP's_error_in_b_in_HSE06_percent": 13}}, "¹⁷O": {"I": "5/2", "γ/2π_MHz/T": -5.774, "Q_barn": -0.0256, "natural_abundance_percent": 0.038, "tests_on_radicals": {"with s-like spin": {"all_electron_a_in_HSE06_MHz": -275, "VASP's_error_percent": {"HSE06": 3, "r²SCAN": 15, "PBEsol": 6}}, "with pure p spin": {"all_electron_a_in_HSE06_MHz": -58.8, "VASP's_error_percent": {"HSE06": 5, "r²SCAN": 69, "PBEsol": 19}}, "VASP's_error_in_b_in_HSE06_percent": 2}}, "²⁵Mg": {"I": "5/2", "γ/2π_MHz/T": -2.608, "Q_barn": 0.199, "natural_abundance_percent": 10.0, "tests_on_radicals": {"with s-like spin": {"all_electron_a_in_HSE06_MHz": -177, "VASP's_error_percent": {"HSE06": 0, "r²SCAN": -6, "PBEsol": 0}}, "VASP's_error_in_b_in_HSE06_percent": 1}}}, "about_the_shells": "No symmetry was imposed on the runs. The approximate point group has those of the crystal's operations that keep the nearby atoms within 0.07 Å (0.2 Å in a flexible network, if its bonds match), and the main spins and their couplings within 15%, in HSE06 or on a mesh if one was run. Spins and tensors are averaged over it, since the supercell and its k-point often have less symmetry than the defect. Where they split like nuclei by more than that, the group found is too low. A shell is the nuclei of one element that lie about as far from the defect's middle and whose principal values match within about 5% of the largest, by symmetry or by chance. Its values are their mean, and its place, neighbours and axis are those of one of them. Only the defect's own atoms, those with the most spin and the most strongly coupled are given, and none that lies nearly as close to the defect's image in the next cell. The values are for one frozen structure, whose spin can be gathered on fewer atoms than ESR finds. A real centre that hops or tunnels between like distortions shows their average, and one on another of the host's sites may differ.", "approximate_point_group": "C2v", "shells": [{"nucleus": "⁶⁹Ga", "count": 1, "role": "the defect's own", "place_Å": "0.96 0.96 0.00", "from_the_nearest_atom_with_the_most_spin_Å": 2.71, "neighbours": "6 O at 2.19 to 2.44 Å", "spin_on_each_atom": {"HSE06": 0.035, "DD-PBE0": 0.031, "r²SCAN": 0.038, "PBEsol": 0.037}, "spin_in_its_sphere_in_HSE06": {"s": -0.027, "p": 0.024, "d": 0.006}, "isotropic_a_MHz": {"HSE06": -578, "DD-PBE0": -611, "r²SCAN": -724, "PBEsol": -323}, "axial_b_MHz": {"HSE06": -9.36, "DD-PBE0": -8.76, "r²SCAN": -11.7, "PBEsol": -8.64}, "principal_values_in_HSE06_MHz": [-597, -578, -560], "quadrupole_coupling_eQVzz/h_MHz": {"HSE06": -12.3, "DD-PBE0": -13.8, "r²SCAN": -10.8, "PBEsol": -12.4}, "η_in_HSE06": 0.78}, {"nucleus": "⁴⁵Sc", "count": 1, "role": "the defect's own and the one with the most spin in HSE06", "place_Å": "-0.96 -0.96 0.00", "neighbours": "6 O at 2.15 to 2.32 Å", "spin_on_each_atom": {"HSE06": 0.674, "DD-PBE0": 0.688, "r²SCAN": 0.653, "PBEsol": 0.48}, "spin_in_its_sphere_in_HSE06": {"s": 0.007, "p": 0.011, "d": 0.65}, "isotropic_a_MHz": {"DD-PBE0": -101, "r²SCAN": -45.4}, "core's_part_of_a_in_HSE06_MHz": -127, "axial_b_MHz": {"HSE06": -35.5, "DD-PBE0": -36.3, "r²SCAN": -32.5, "PBEsol": -24.9}, "principal_values_in_HSE06_MHz": [-166, -61.5, -56.8], "axis_of_b_in_HSE06": "0.71 -0.71 0.00", "quadrupole_coupling_eQVzz/h_MHz": {"HSE06": -8.02, "DD-PBE0": -8.31, "r²SCAN": -6.8, "PBEsol": -2.1}, "η_in_HSE06": 0.98}, {"nucleus": "¹⁷O", "count": 2, "place_Å": "1.03 1.03 -2.31", "from_the_nearest_atom_with_the_most_spin_Å": 3.64, "neighbours": "5 Mg at 1.96 to 2.15 Å", "spin_on_each_atom": {"HSE06": 0.017, "DD-PBE0": 0.016, "r²SCAN": 0.021, "PBEsol": 0.016}, "spin_in_its_sphere_in_HSE06": {"s": 0.002, "p": 0.01}, "isotropic_a_MHz": {"HSE06": -21.7, "DD-PBE0": -18.9, "r²SCAN": -29.8, "PBEsol": -21.0}, "core's_part_of_a_in_HSE06_MHz": 1.46, "axial_b_MHz": {"HSE06": -2.76, "DD-PBE0": -2.61, "r²SCAN": -3.35, "PBEsol": -2.34}, "principal_values_in_HSE06_MHz": [-27.2, -19.3, -18.5], "axis_of_b_in_HSE06": "-0.41 -0.41 0.82", "quadrupole_coupling_eQVzz/h_MHz": {"HSE06": 1.17, "DD-PBE0": 1.23, "r²SCAN": 1.11, "PBEsol": 0.8}, "η_in_HSE06": 0.1}, {"nucleus": "¹⁷O", "count": 2, "place_Å": "3.15 0.99 0.00", "from_the_nearest_atom_with_the_most_spin_Å": 4.54, "neighbours": "5 Mg at 2.04 to 2.15 Å and 1 Ga at 2.19 Å", "spin_on_each_atom": {"HSE06": -0.007, "DD-PBE0": -0.007, "r²SCAN": -0.008, "PBEsol": -0.003}, "spin_in_its_sphere_in_HSE06": {"s": -0.001, "p": -0.005}, "isotropic_a_MHz": {"HSE06": 10.9, "DD-PBE0": 11.4, "r²SCAN": 12.5, "PBEsol": -0.33}, "core's_part_of_a_in_HSE06_MHz": -0.68, "axial_b_MHz": {"HSE06": 1.0, "DD-PBE0": 1.05, "r²SCAN": 1.21, "PBEsol": 0.67}, "principal_values_in_HSE06_MHz": [13.0, 10.0, 9.88], "axis_of_b_in_HSE06": "1.00 0.00 0.00", "quadrupole_coupling_eQVzz/h_MHz": {"HSE06": -0.68, "DD-PBE0": -0.64, "r²SCAN": -0.78, "PBEsol": -0.96}, "η_in_HSE06": 0.06}, {"nucleus": "¹⁷O", "count": 2, "place_Å": "-1.12 -1.12 -2.19", "from_the_nearest_atom_with_the_most_spin_Å": 2.2, "neighbours": "5 Mg at 2.03 to 2.13 Å and 1 Sc at 2.20 Å", "spin_on_each_atom": {"HSE06": 0.04, "DD-PBE0": 0.04, "r²SCAN": 0.041, "PBEsol": 0.03}, "spin_in_its_sphere_in_HSE06": {"p": 0.013}, "isotropic_a_MHz": {"HSE06": -1.66, "DD-PBE0": -1.77, "r²SCAN": -7.71, "PBEsol": -5.94}, "core's_part_of_a_in_HSE06_MHz": 2.6, "axial_b_MHz": {"HSE06": -4.71, "DD-PBE0": -4.69, "r²SCAN": -4.69, "PBEsol": -3.49}, "principal_values_in_HSE06_MHz": [-11.1, 3.32, 2.78], "axis_of_b_in_HSE06": "0.70 0.70 -0.14", "quadrupole_coupling_eQVzz/h_MHz": {"HSE06": -0.76, "DD-PBE0": -0.77, "r²SCAN": -0.77, "PBEsol": -0.52}, "η_in_HSE06": 0.9}, {"nucleus": "¹⁷O", "count": 2, "place_Å": "-1.48 1.13 0.00", "from_the_nearest_atom_with_the_most_spin_Å": 2.15, "neighbours": "4 Mg at 1.89 to 2.14 Å and 1 Sc at 2.15 Å", "spin_on_each_atom": {"HSE06": 0.032, "DD-PBE0": 0.031, "r²SCAN": 0.033, "PBEsol": 0.026}, "spin_in_its_sphere_in_HSE06": {"p": 0.014}, "isotropic_a_MHz": {"HSE06": -2.84, "DD-PBE0": -3.53, "r²SCAN": -6.01, "PBEsol": -0.77}, "core's_part_of_a_in_HSE06_MHz": 2.59, "axial_b_MHz": {"HSE06": -3.16, "DD-PBE0": -3.05, "r²SCAN": -3.26, "PBEsol": -2.12}, "principal_values_in_HSE06_MHz": [-9.15, 1.18, -0.55], "axis_of_b_in_HSE06": "0.00 0.00 1.00", "quadrupole_coupling_eQVzz/h_MHz": {"HSE06": 1.98, "DD-PBE0": 2.08, "r²SCAN": 1.9, "PBEsol": 1.98}, "η_in_HSE06": 0.54}, {"nucleus": "¹⁷O", "count": 2, "place_Å": "-3.27 -1.12 0.00", "from_the_nearest_atom_with_the_most_spin_Å": 2.32, "neighbours": "5 Mg at 2.07 to 2.12 Å and 1 Sc at 2.32 Å", "spin_on_each_atom": {"HSE06": 0.01, "DD-PBE0": 0.01, "r²SCAN": 0.009, "PBEsol": 0.008}, "isotropic_a_MHz": {"HSE06": 1.1, "DD-PBE0": 1.08, "r²SCAN": -0.12, "PBEsol": -4.28}, "core's_part_of_a_in_HSE06_MHz": 0.16, "axial_b_MHz": {"HSE06": -0.83, "DD-PBE0": -0.85, "r²SCAN": -0.75, "PBEsol": -0.59}, "principal_values_in_HSE06_MHz": [2.18, 1.68, -0.57], "axis_of_b_in_HSE06": "0.00 0.00 1.00", "quadrupole_coupling_eQVzz/h_MHz": {"HSE06": 0.36, "DD-PBE0": 0.37, "r²SCAN": 0.36, "PBEsol": 0.33}, "η_in_HSE06": 0.04}, {"nucleus": "²⁵Mg", "count": 4, "place_Å": "1.01 -1.11 2.10", "from_the_nearest_atom_with_the_most_spin_Å": 2.88, "neighbours": "6 O at 2.09 to 2.16 Å", "spin_on_each_atom": {"HSE06": 0.022, "DD-PBE0": 0.021, "r²SCAN": 0.024, "PBEsol": 0.018}, "spin_in_its_sphere_in_HSE06": {"s": 0.001, "p": 0.001, "d": 0.002}, "isotropic_a_MHz": {"HSE06": -1.23, "DD-PBE0": -0.96, "r²SCAN": -1.55, "PBEsol": -2.99}, "axial_b_MHz": {"HSE06": -0.43, "DD-PBE0": -0.42, "r²SCAN": -0.49, "PBEsol": -0.32}, "principal_values_in_HSE06_MHz": [-2.1, -0.84, -0.75], "axis_of_b_in_HSE06": "0.57 -0.45 0.68", "quadrupole_coupling_eQVzz/h_MHz": {"HSE06": 2.61, "DD-PBE0": 2.67, "r²SCAN": 2.54, "PBEsol": 2.3}, "η_in_HSE06": 0.56}], "agreement_between_methods": {"about": "Each is against HSE06. The overlap is 1 − Σ|s − s′|/Σ(|s| + |s′|) over all atoms, and is 1 where their spins are the same. The counts and the mean are over the shells above that have a principal value of 5 MHz or more in HSE06, and the mean is of the changes' sizes, in the principal value whose axis lies nearest to that of HSE06's largest.", "DD-PBE0": {"overlap_of_the_atoms'_spins": 0.99, "shells_with_the_same_sign_of_a": "6 of 6", "same_strongest_shell": true, "mean_change_in_the_largest_principal_value_percent": 5}, "r²SCAN": {"overlap_of_the_atoms'_spins": 0.98, "shells_with_the_same_sign_of_a": "6 of 6", "same_strongest_shell": true, "mean_change_in_the_largest_principal_value_percent": 33}, "PBEsol": {"overlap_of_the_atoms'_spins": 0.76, "shells_with_the_same_sign_of_a": "5 of 6", "same_strongest_shell": true, "mean_change_in_the_largest_principal_value_percent": 40}}, "host_crystal": {"space_group": "Fm-3m", "primitive_cell_Å": ["2.1019 -2.1019 0.0000", "-2.1019 0.0000 -2.1019", "2.1019 2.1019 0.0000"], "supercell_matrix": [[1, 4, 5], [-1, -2, 3], [3, -2, -1]], "nearest_image_Å": 12.6}, "run_times": ["a rough start in PBEsol or PBEsol+U, an HSE06 relaxation, and the couplings in HSE06 and then in the three other methods, in VASP (160 atoms): 5,877 s on 16 vCPUs (Intel Xeon)."]}